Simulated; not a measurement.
{"film": "Cu", "face": "Cu(111)", "precursor": "[Cu(iPr-amd)]2", "co_reactants": ["H2O"], "abbreviations": {"HiPr-amd": "N,N'-diisopropylacetamidine, C8H18N2", "iPr-amd": "N,N'-diisopropylacetamidinate, C8H17N2"}, "about": "A calculated cycle of thermal atomic layer deposition (ALD), in growth on one face of the film itself, so it says nothing of nucleation on another material. Its values are calculated, and use a measurement only where they say so. The precursor and the process may never have been tried, and volatility wasn't calculated. * marks an adsorbed species, (g) a gas and (s) a solid. Formulas show which atoms are joined, and no multiple bonds.", "caveat": "In rev-vdW-DF2's tests of this slab with Cl, CO and an adatom, a finer k-mesh than the energies' moved an energy of adsorption by up to 0.02 eV (1.4%), a wider cell (where the site was the same) by 0.03 eV (2.2%), and more held layers by 0.04 eV (3.0%), where the percentages are of those energies' mean size.", "series": ["Thermal ALD on Cu(111) with H2O, in which the metal's precursor changes", "Thermal ALD on Cu(111) from [Cu(iPr-amd)]2, in which the co-reactant changes", "Thermal ALD from [Cu(iPr-amd)]2 and H2O, in which the film or its face changes"], "conditions": "[Cu(iPr-amd)]2 at 10 Pa for 2 s, then H2O at 100 Pa for 10 s, each followed by 5 s in vacuum. Single Cu(iPr-amd) units are in equilibrium with larger molecules, which are taken to land as such units with no barrier.", "method": {"slab": "The slab was cut from the crystal at rev-vdW-DF2's lattice (a = 3.608 Å), and is 6.2 Å thick, with its lowest 50% of atoms held.", "dft": "Plane-wave PAW DFT in our DFT code. Each adsorbed fragment and each step was calculated alone on a slab about 11 to 14 Å wide. Learned potentials proposed poses and paths, and rev-vdW-DF2 gave the structures and the adsorbates' harmonic vibrations. r²SCAN+rVV10, optB88-vdW and RPBE are single points on those. optB88-vdW is close kin to rev-vdW-DF2, so their agreement shows little. RPBE has no dispersion, and can leave a molecule unbound on those structures, which acts as a false barrier to its landing, so its kinetics means little for bulky precursors.", "network": "The steps were listed by rule: the loss of each ligand, the scissions of small fragments, chosen transfers of H and of ligands, and the ways to volatile products. A step outside that list may be faster. A metal complex or silane that any of our cycles doses is taken only in the pose in which it lands, even where a step makes it on the face. Some have a form that is lower by 0.2 to about 2 eV, so such a step can be far too slow. A larger ligand breaks down only by the one or two routes that a rough search with the learned potential PET-MAD found easiest, and takes H in one order. That choice matters: for one Ru precursor, adding other cycles' carbon fragments cut the growth 7 to 600 times, and the precursor's own deposition thousands of times.", "rates": "Harmonic transition-state theory, on the adsorbates' own modes less a saddle's lowest, with those under 50 cm⁻¹ raised to that, and ideal gases with their full entropy. There's no tunnelling, and equivalent paths count once. Diffusion and a molecule's landing in its adsorbed state are assumed to have no barrier. An atom joins or leaves a solid, with no barrier, as a bare adatom. On a flat face a lone one usually lies well above the solid, so the last ligand may leave more easily at a real step or island. A metal atom can also do so with one of the face's O, as at a kink, and in a further run with one halogen. Either can give etching, which may or may not be real. Where DFT's layers of a compound film's own elements, or of Al or Zn, gather into islands, atoms also pass straight between those and the solids, which can speed etching as well as growth, though a step's values are a lone adatom's. Other atoms first have to leave theirs.", "simulation": "Our own mean-field rate equations, with 15 sites a nm² and nothing fitted to measurements, ran from the clean face for up to 100 cycles. Residues can go on building up for thousands, so even a growth that isn't marked as still changing may later fall, or stop. By-products never return, one with a metal, Si or B but no C or H leaves no faster than its vapour pressure in that functional allows (where it isn't also a reactant, and the calculated solids and 100 Pa of O2 can make it up; RPBE's is often many powers of ten above the others', and can give false etching), and the face keeps its structure. In a cycle, residues stay on top and block the face, and a solid that their chemical potentials favour is only noted. The precursor was also run by itself, on the steps that all its cycles on this face share, and once more with its metal's carbides, nitrides, oxides and phosphides free to grow and one atomic layer of the film within reach. Any carbon of its own can also become graphite, with no barrier, in a third such run, and in no other. In those three its own O, and its N except on a nitride, are crowded as its other fragments are. No other solid has a surface of its own, so the model can miss the growth of an oxide that ends a real window. The cycles ended sooner only where they repeated exactly, or were very slow to integrate. Any others are marked as still changing if their deposit varied by over 5% plus 0.005 atoms a nm² in the last 30, unless they swing. A swing's mean can depend on the time steps. Bare foreign adatoms that are under 1e-20 a site name no solid, unless the face also holds islands of them, or bare carbon chains.", "crowding": "A fragment's binding weakens as in DFT's layers of it, or of one with the same two or more atoms other than H, and steeply beyond the densest, which a small cell can make too sharp for a large ligand. Any other, and NH3, is raised by the layer's spreading pressure times its van der Waals footprint, and if it's volatile by at most its binding. Any attraction in DFT's layers is left out, unless single atoms gather into islands. A gas with a calculated vapour pressure counts as volatile above 1e-4 Pa, a sharp switch that can itself start or stop the growth. Only this cycle's own layers lend their curves, so another cycle on this face may crowd the same fragment differently. A molecule that may lie on top of the layer takes almost no room, so one that evaporates slowly can pile up past a layer. A metal complex's saddle is raised as its reactants are, and any other by the mean of its two sides. There are no hydrogen bonds between unlike species, so NH3 and H2O are hindered too much. In 5678 of our rev-vdW-DF2 calculations of a fragment or a saddle in a layer of another, made after this rule was chosen, the mean rise was 0.52 eV, and 0.80 eV by this rule, whose mean error was 0.50 eV (77% of the rises' mean size). 40% of those layers were of O, CO, Cl or F, and 75% on pure metals. A full layer can jam, since a step's products need their whole size in it, which can give a false lack of growth. Growth can be very sensitive to those sizes: making one residue 7% smaller cut one cycle's a hundredfold, and giving fragments that differ only in H their own sizes, in place of one, moved some onsets by over 200 K, in several functionals alike. The model also assumes that H crowds only H, that bare metal atoms crowd only each other, that a co-reactant's own O, N, halogen, Si, B, Al or Zn species crowd only each other (but for O beside a halide or oxide precursor), and that all the rest crowd each other. In DFT's layers those groups do crowd each other. The assumption stands in for a real layer's defects and for reactions on top of it, so the groups' amounts can add up to more than a real face holds. One further run has a single group. Where a layer was calculated in two cells, and its lone fragment binds more strongly in the wider one than in the narrower, that gain is left out, as is any smaller repulsion."}, "checks_against_measurements": ["This model missed our pass mark against published processes (70% of each outcome right, and temperatures within 50 K, better than guessing their median and 75% in order). So did an earlier version, whose cases guided its changes. It ran at its own doses, on flat faces, and is fitted to no case, but wasn't built blind to any. Growth counted, self-limited or not, at any temperature that the paper tried, unless one foreign solid stayed favoured. The figures are rev-vdW-DF2's. Its new cases are too few for a pass. Of 6 processes that grew the metal, it grew it in 3, but all of those are just old cases with one more dose. In 6 that grew an oxide or a nitride, it grew no metal, but nothing else either. For 7 precursors, its temperatures of decomposition were a mean 219 K from the published ones (42% of the absolute temperature; +162 K with its sign), or 120 K (23%; +40 K) if their carbon can become graphite, against 85 K for guessing their median. Many of the published ones are only upper bounds, and one is disputed. On the old cases, which are no test of the changes, it grew the metal in 19 of the 24 that did (RPBE in 4, and rev-vdW-DF2 in 2 if every adsorbate crowds every other), and wrongly in 3 of the 11 that didn't. It was off by 78 K (16%; +58 K) in 18 lowest reported temperatures of growth, against 47 K for guessing, and by 267 K (50%; +255 K) in 8 of decomposition, or 126 K (24%; +37 K) with graphite, against 86 K. Temperatures outside 50 to 650 °C count as those ends, and without graphite 9 of the 15 precursors didn't decompose below 650 °C. Most of the processes that grew the metal burn the ligands of Ru, Rh or Ir, and none confirms the model's growth from a chloride, or of a silicide or an aluminide.", "The model also missed our pass mark on published processes for Co, Cu, Ni, Pt, W and four nitrides, with no silicide or aluminide among them. They were listed beforehand, but the model was then changed after runs on closely related cycles, and a few weren't calculated. In rev-vdW-DF2 it grew the metal in 13 of 15 that did (7 if every adsorbate crowds every other, and 4 in RPBE), though two of those were only a Cu precursor's own decomposition. The count stayed at 13 until more of nitrogen's steps were added, which made it 14, but that came after these results had been seen, so the gain is no test. It grew the metal in just 2 of 12 more that had been set aside as poorer tests. It grew a conducting nitride in 2 of 10 that did, and only from 450 °C. Of 28 that gave an oxide, another nitride or nothing, it wrongly grew the conductor in 11 (4 with that crowding), and nothing in 14. With O₂ or O₃ as the only co-reactant, all 12 processes of Co, Cu, Ni and W really gave oxides, but it gave the metal in 7. It was off by a mean 122 K (23% of the absolute temperature; +89 K with its sign) in 11 lowest reported temperatures of growth, most of all on the nitrides, against 79 K for guessing their median. In 11 temperatures of decomposition, many only bounds and none on Cu or Ni, it was off by 264 K (51%; +264 K), or 135 K (26%; +84 K) with graphite, against 66 K. Those figures count as 650 °C the 2 that didn't grow below that, and the 7 that didn't decompose (1 with graphite).", "Against the tabulated enthalpies of 26 whole reactions of 12 precursors (halides, carbonyls and RuO₄), for each molecule of precursor, the mean absolute error was 1.57 eV (47% of the mean size) in rev-vdW-DF2, 1.59 (47%) in r²SCAN+rVV10, 1.94 (57%) in optB88-vdW and 1.76 (52%) in RPBE. Every one was too far uphill in every method, so the methods' spread doesn't show this error. VASP repeated three of them in all but RPBE, and was a further 0.05 to 0.36 eV uphill (2% to 13% of the error). In rev-vdW-DF2, 93 differences between them of over 0.3 eV (5.1 on average) were 15% off, and 95% had the right sign. So rev-vdW-DF2 missed our pass mark (0.5 eV and 15%). For 3 that burn two precursors' ligands, the mean absolute error was 5.53 eV (8.9% of the mean size) in rev-vdW-DF2, 4.46 (7.1%) in r²SCAN+rVV10, 5.67 (9.1%) in optB88-vdW and 4.88 (7.8%) in RPBE. So rev-vdW-DF2 missed our pass mark (the same).", "Against 15 barriers of small molecules on Ru, Rh, Ir and NiAl, derived from measurements (three are those of functionals that match molecular beams, one of them RPBE), the mean absolute error was 0.41 eV (46% of the mean size) in rev-vdW-DF2, 0.50 (55%) in r²SCAN+rVV10, 0.35 (39%) in optB88-vdW and 0.16 (18%) in RPBE. On average rev-vdW-DF2 put the 7 from the gas 0.56 eV (77%) too low, the 5 splittings on the surface 0.29 eV (31%) too low and the 3 recombinations 0.28 eV (22%) too high. In rev-vdW-DF2, 29 differences between them of over 0.2 eV (0.87 on average) were 58% off, and 86% had the right sign. So rev-vdW-DF2 missed our pass mark (0.2 eV and 25%, with differences under 50% off and 85% right in sign). RPBE met it. Trends between faces are barely tested. No measured case had a halogen, a precursor or a large ligand, or was on Mo or a silicide.", "Against 9 binding energies of H, O and small molecules on Ru, Rh and Ir, derived from measurements, the mean absolute error was 0.33 eV (29% of the mean size) in rev-vdW-DF2, 0.49 (43%) in r²SCAN+rVV10, 0.33 (29%) in optB88-vdW and 0.29 (25%) in RPBE. In rev-vdW-DF2, all of them were too strong. RPBE's error is mostly that of NH₃ and two alkanes, which it binds too weakly or not at all. In rev-vdW-DF2, 7 differences between them of over 0.2 eV (0.61 on average) were 25% off, and 100% had the right sign. So rev-vdW-DF2 missed our pass mark (0.2 eV and 25%, with differences under 50% off and 85% right in sign). Trends between faces are barely tested. No measured case had a halogen, a precursor or a large ligand, or was on Mo or a compound."], "this_network": {"fragments": 91, "steps": {"with a saddle": 141, "with an estimated top": 1}, "layers": 17}, "how_steps_are_given": "Each functional's list is the reaction energy and the barrier (electronic, in eV), and log10 of the rate constant per second at 200, 300 and 400 °C. All are for the bare face, and count from reactants that lie apart, so crowding changes them. A rate is the constant times each reactant's coverage, and a landing's is for one site at its dose's pressure. The bonds and the prefactor are rev-vdW-DF2's, and the prefactor goes with the electronic barrier at 300 °C. The lists of fastest steps rank only scissions, chosen transfers and desorption, and not additions or most other reverse steps, which may be faster.", "cycle": {"simulation": "rev-vdW-DF2's at 50 °C", "outcome": "unlimited growth", "its last cycle's balance for each Cu atom, to two figures, without traces but with side reactions, which an endless supply of gas can make huge": "0.5 [Cu(iPr-amd)]2(g) → Cu(s) + 0.5 HiPr-amd(g) + 0.5 CH3CH(CH3)NC(CH3)NC(CH3)CH3(g)", "route": "One closed route along that cycle's net flows, for one unit of Cu. Others run beside it, so its net reaction needn't be the balance. On balance this route takes up no H2O.", "net": {"reaction": "1/2 [Cu(iPr-amd)]2(g) → Cu(s) + 1/2 HiPr-amd(g) + 1/2 CH3CH(CH3)NC(CH3)NC(CH3)CH3(g)", "electronic energy, and free energy at 200, 300 and 400 °C with each gas at 1 bar, in eV": {"rev-vdW-DF2": [-0.09, -0.66, -0.77, -0.88], "r²SCAN+rVV10": [-0.15, -0.72, -0.83, -0.95], "optB88-vdW": [-0.02, -0.59, -0.7, -0.81], "RPBE": [-0.32, -0.89, -1.0, -1.11]}, "agreement": "The functionals agree on the sign at 300 °C, where they differ by up to 0.30 eV, or 36% of its mean size.", "by_other_methods": {"about": "Enthalpy at 298 K, partly from measurement. The gases and the solid's free atoms are in each method, in Gaussians, with rev-vdW-DF2's vibrations. The atoms condense by their elements' measured enthalpies of sublimation (CRC Handbook, 2000), and a compound forms from its elements in rev-vdW-DF2. It has no spin–orbit coupling, whose lowering of a heavy atom would put deposition further downhill. No rate or simulation uses it. Against the tabulated enthalpies of 12 reductions of gaseous halides and oxides by H₂, the mean absolute error was 0.46 eV (20% of the mean size) in ωB97M-V, 0.55 (23%) in ωB97M(2) and 0.35 (15%) in CCSD(T). So ωB97M-V missed our pass mark (0.5 eV and 15%). On the 26 reactions by which the slabs' methods were checked, the mean absolute error was 0.72 eV (21% of the mean size) in ωB97M-V, 0.85 (25%) in ωB97M(2) and 0.32 (9.4%) in CCSD(T). On the 3 that burn ligands, the mean absolute error was 1.68 eV (2.7% of the mean size) in ωB97M-V, 1.68 (2.7%) in ωB97M(2) and 0.32 (2.1%) in CCSD(T) (on the 1 that gave a value). No scored case had Rh or Ir.", "enthalpy_at_25_°C_eV": {"ωB97M-V": -0.06, "ωB97M(2)": 0.32}}}, "doses": [{"dose": "[Cu(iPr-amd)]2", "sum": "1/2 [Cu(iPr-amd)]2(g) → Cu(s) + 1/2 HiPr-amd(g) + 1/2 CH3CH(CH3)NC(CH3)NC(CH3)CH3(g)", "steps": [{"step": "[Cu(iPr-amd)]2(g) → 2 Cu(iPr-amd)*", "times": "1/2", "rev-vdW-DF2": [-1.48, 0.0, 3.6, 3.6, 3.5], "r²SCAN+rVV10": [-2.2, 0.0, 3.6, 3.6, 3.5], "optB88-vdW": [-1.76, 0.0, 3.6, 3.6, 3.5], "RPBE": [1.19, 1.19, -14.8, -12.5, -10.8]}, {"step": "Cu(iPr-amd)* → Cu* + iPr-amd*", "rev-vdW-DF2": [0.18, 0.39, 8.2, 8.9, 9.4], "r²SCAN+rVV10": [0.2, 0.37, 8.4, 9.0, 9.5], "optB88-vdW": [0.2, 0.4, 8.0, 8.8, 9.3], "RPBE": [0.36, 0.73, 4.5, 5.8, 6.8], "bonds_at_the_saddle": "Cu–N 3.59 Å", "log10_prefactor": 12.3}, {"step": "iPr-amd* → CH3CH(CH3)NC(CH3)NC(CH3)CH3* + H*", "times": "1/2", "rev-vdW-DF2": [0.65, 1.07, 3.3, 5.0, 6.3], "r²SCAN+rVV10": [0.49, 1.08, 3.2, 5.0, 6.2], "optB88-vdW": [0.74, 1.12, 2.8, 4.6, 5.9], "RPBE": [0.98, 1.2, 2.0, 3.9, 5.3], "bonds_at_the_saddle": "C–H 1.86 Å", "log10_prefactor": 14.5}, {"step": "iPr-amd* + H* → HiPr-amd*", "times": "1/2", "rev-vdW-DF2": [-0.19, 0.75, 5.6, 7.0, 8.0], "r²SCAN+rVV10": [0.04, 0.89, 4.2, 5.8, 7.0], "optB88-vdW": [-0.23, 0.8, 5.2, 6.6, 7.7], "RPBE": [-0.55, 0.78, 5.4, 6.8, 7.8], "bonds_at_the_saddle": "N–H 1.54 Å", "log10_prefactor": 13.6}, {"step": "HiPr-amd* → HiPr-amd(g)", "times": "1/2", "rev-vdW-DF2": [1.07, 1.07, 7.7, 9.5, 10.8], "r²SCAN+rVV10": [1.36, 1.36, 4.6, 6.9, 8.6], "optB88-vdW": [1.24, 1.24, 5.8, 8.0, 9.5], "RPBE": [-0.47, 0.0, 13.0, 13.1, 13.1], "log10_prefactor": 18.9}, {"step": "CH3CH(CH3)NC(CH3)NC(CH3)CH3* → CH3CH(CH3)NC(CH3)NC(CH3)CH3(g)", "times": "1/2", "rev-vdW-DF2": [1.03, 1.03, 9.4, 11.2, 12.4], "r²SCAN+rVV10": [1.54, 1.54, 3.9, 6.7, 8.6], "optB88-vdW": [1.11, 1.11, 8.5, 10.5, 11.8], "RPBE": [-1.11, 0.0, 13.0, 13.1, 13.1], "log10_prefactor": 20.2}, {"step": "Cu* → Cu(s)", "reaction_energy_eV": {"rev-vdW-DF2": -0.81, "r²SCAN+rVV10": -0.97, "optB88-vdW": -0.76, "RPBE": -0.7}}]}]}, "competing_reactions": {"fastest_steps_of_each_reactant_and_ligand": {"Cu(iPr-amd)*": [{"step": "Cu(iPr-amd)* → Cu* + iPr-amd*", "values": "as above"}, {"step": "Cu(iPr-amd)* → Cu(CH3CH(CH3)NC(CH3)NC(CH3)CH3)* + H*", "rev-vdW-DF2": [-0.06, 0.79, 6.9, 8.1, 8.9], "r²SCAN+rVV10": [-0.04, 0.82, 6.5, 7.8, 8.6], "optB88-vdW": [-0.01, 0.83, 6.4, 7.6, 8.5], "RPBE": [-0.53, 0.73, 7.5, 8.6, 9.3], "bonds_at_the_saddle": "C–H 1.62 Å", "log10_prefactor": 15.0}, {"step": "Cu(iPr-amd)* + H* → Cu* + HiPr-amd*", "note": "Its top is the highest of several saddles.", "rev-vdW-DF2": [-0.01, 0.77, 5.3, 6.7, 7.6], "r²SCAN+rVV10": [0.24, 0.88, 4.1, 5.6, 6.8], "optB88-vdW": [-0.03, 0.81, 4.8, 6.3, 7.3], "RPBE": [-0.19, 0.99, 2.9, 4.7, 6.0], "bonds_at_the_saddle": "Cu–N 1.99 Å, N–H 1.62 Å", "log10_prefactor": 13.4}, {"step": "Cu(iPr-amd)* → Cu(iPr-amd)(g)", "rev-vdW-DF2": [2.94, 2.94, -11.4, -6.1, -2.4], "r²SCAN+rVV10": [3.56, 3.56, -18.1, -11.6, -7.1], "optB88-vdW": [3.12, 3.12, -13.3, -7.7, -3.8], "RPBE": [1.17, 1.17, 7.4, 9.4, 10.8], "log10_prefactor": 19.7}], "H2O*": [{"step": "H2O* + O* → 2 OH*", "rev-vdW-DF2": [-0.55, 0.0, 13.0, 12.9, 12.7], "r²SCAN+rVV10": [-0.78, 0.0, 13.0, 13.1, 13.0], "optB88-vdW": [-0.56, 0.0, 13.0, 12.9, 12.6], "RPBE": [-0.26, 0.08, 11.7, 11.7, 11.6], "bonds_at_the_saddle": "O–H 1.38 Å, H–O 1.11 Å", "log10_prefactor": 12.9}, {"step": "H2O* → H2O(g)", "rev-vdW-DF2": [0.31, 0.31, 11.7, 12.1, 12.3], "r²SCAN+rVV10": [0.44, 0.44, 10.2, 10.8, 11.3], "optB88-vdW": [0.32, 0.32, 11.5, 11.9, 12.2], "RPBE": [-0.04, 0.0, 13.0, 13.1, 13.1], "log10_prefactor": 14.8}, {"step": "iPr-amd* + H2O* → HiPr-amd* + OH*", "rev-vdW-DF2": [-0.18, 0.15, 10.1, 10.2, 10.3], "r²SCAN+rVV10": [-0.24, 0.11, 10.6, 10.6, 10.6], "optB88-vdW": [-0.21, 0.15, 10.1, 10.2, 10.2], "RPBE": [-0.24, 0.4, 7.4, 8.0, 8.4], "bonds_at_the_saddle": "O–H 1.14 Å, N–H 1.37 Å", "log10_prefactor": 11.5}], "iPr-amd*": [{"step": "iPr-amd* + H2O* → HiPr-amd* + OH*", "values": "as above"}, {"step": "iPr-amd* → CH3CH(CH3)NC(CH3)NC(CH3)CH3* + H*", "values": "as above"}]}, "the_precursor_alone": {"about": "One dose and purge of the precursor on the clean face at 400 °C, in rev-vdW-DF2's simulation.", "gases_given_off_less_taken_up_per_nm2": {"CH3CH(CH3)NC(CH3)NC(CH3)CH3(g)": 18000, "[Cu(iPr-amd)]2(g)": -10000, "H2(g)": 7600, "HiPr-amd(g)": 2800, "CH3CN(g)": 0.072, "CH3CCH(g)": 0.026, "CH4(g)": 0.018}, "left_on_each_nm2": {}, "one_of_its_routes": "[Cu(iPr-amd)]2(g) → 2 Cu(s) + 2 CH3CH(CH3)NC(CH3)NC(CH3)CH3(g) + H2(g)", "steps": [{"step": "[Cu(iPr-amd)]2(g) → 2 Cu(iPr-amd)*", "values": "as above"}, {"step": "Cu(iPr-amd)* → Cu* + iPr-amd*", "times": "2", "values": "as above"}, {"step": "iPr-amd* → CH3CH(CH3)NC(CH3)NC(CH3)CH3* + H*", "times": "2", "values": "as above"}, {"step": "CH3CH(CH3)NC(CH3)NC(CH3)CH3* → CH3CH(CH3)NC(CH3)NC(CH3)CH3(g)", "times": "2", "values": "as above"}, {"step": "2 H* → H2*", "rev-vdW-DF2": [0.37, 0.91, 4.5, 6.2, 7.4], "r²SCAN+rVV10": [0.67, 1.01, 3.6, 5.4, 6.7], "optB88-vdW": [0.27, 0.94, 4.3, 6.0, 7.2], "RPBE": [0.19, 0.94, 4.3, 6.0, 7.2], "bonds_at_the_saddle": "H–H 1.00 Å", "log10_prefactor": 14.2}, {"step": "H2* → H2(g)", "rev-vdW-DF2": [0.04, 0.04, 11.2, 11.1, 11.0], "r²SCAN+rVV10": [0.05, 0.05, 11.1, 11.1, 11.0], "optB88-vdW": [0.05, 0.05, 11.1, 11.0, 11.0], "RPBE": [-0.02, 0.0, 11.9, 11.6, 11.5], "log10_prefactor": 11.4}, {"step": "Cu* → Cu(s)", "times": "2", "values": "as above"}]}, "by_thermodynamics": {"about": "Each reactant's most favourable overall reaction by itself or with the film, whatever its rate, among the calculated solids and this network's gases, by rev-vdW-DF2's free energy at 300 °C.", "[Cu(iPr-amd)]2": {"reaction": "[Cu(iPr-amd)]2(g) → 2 Cu(s) + 15/2 C(s) + 2 N2(g) + 17/2 CH4(g)", "electronic energy, and free energy at 200, 300 and 400 °C with each gas at 1 bar, in eV": {"rev-vdW-DF2": [-4.0, -11.11, -12.42, -13.7], "r²SCAN+rVV10": [-4.18, -11.29, -12.59, -13.87], "optB88-vdW": [-4.13, -11.24, -12.54, -13.82], "RPBE": [-5.37, -12.48, -13.78, -15.06]}, "agreement": "The functionals agree on the sign at 300 °C, where they differ by up to 1.36 eV, or 11% of its mean size."}, "H2O": "none"}, "decomposition_in_the_gas": {"method": "Single points in Gaussian bases in our DFT code, on PBE0-D3(BJ) structures, for the single steps that a search with the learned potential OrbMol-v2 found likeliest. Saddles have transition-state theory's rates, and bonds that break without one a ceiling, from rejoining at every collision. The rates are for 10 Pa of the vapour in 100 Pa of N2, and are forward ones alone, so less is lost where the products rejoin. Surfaces, chains and routes of several steps aren't counted, and can be far faster. Against 5 measured rates of silanes' and aluminium alkyls' eliminations at high pressure, the rates were off by a mean factor of 18.1 in ωB97M-V, 19.8 in PBE0-D3(BJ) and 86.0 in r²SCAN-D4. As free-energy barriers, in ωB97M-V, 8 differences between them of over 0.2 eV (0.68 on average) were 29% off, and 100% had the right sign. So ωB97M-V missed our pass mark (tenfold, with differences under 50% off and 85% right in sign). No transition metal's rate was checked, nor the slowing at low pressure. These rates aren't in the simulation.", "[Cu(iPr-amd)]2": {"fastest_at_400_°C": "Cu(iPr-amd) → CuH + CH3CH(CH3)NC(CH3)NC(CH3)CH3", "doubts": ["These are the rates of the route through single Cu(iPr-amd) alone, and neither the vapour's rate nor a ceiling on it: at 300 °C it's mostly oligomers, which may decompose far faster by themselves."], "log10 of the calculated channels' forward rate per second at 200, 300 and 400 °C": {"ωB97M-V": [-9.6, -4.2, -0.9], "PBE0-D3(BJ)": [-11.1, -5.0, -1.5], "r²SCAN-D4": [-12.3, -6.6, -3.1], "ωB97M(2)": [-13.4, -6.9, -2.8]}, "notes_on_the_results": {"doubts": ["The splitting of Cu2(iPr-amd)2 isn't counted as decomposition. In ωB97M-V, under 0.1% of the formula units in 10 Pa are single Cu(iPr-amd) at 100 °C, and under 0.1% at 400 °C. The total lacks their reactions with each other, and the oligomers' own channels."]}}, "H2O": {"fastest_at_400_°C": "H2O → OH + H", "log10 of a ceiling on the calculated channels' forward rate per second at 200, 300 and 400 °C": {"ωB97M-V": [-45.4, -36.0, -29.4], "PBE0-D3(BJ)": [-44.1, -35.0, -28.5], "r²SCAN-D4": [-44.1, -34.9, -28.5], "ωB97M(2)": [-45.7, -36.3, -29.6], "CCSD(T)": [-45.7, -36.3, -29.6]}}}}, "simulated_growth": {"about": "Simulated every 25 °C. Growth is the metal's atoms a nm² in the last cycle, and counts from 0.15. It's unlimited, as in chemical vapour deposition, if it's over 30 or if a dose of the precursor by itself still deposits over a quarter as much after 200 to 1,900 s of it, on the shared steps, which lack any traps or routes that this cycle's add. That deposit may then still be changing, by tenfold or more. What one reactant deposits otherwise is named at about that share, and etching is a net loss of the metal. Such rates assume an endless supply of gas. Self-limited growth needn't be saturated, since the cycle may clear the residues that stop a reactant by itself. A window is where growth is self-limited, the metal's share of the deposit is within 9 at.% of the film's, the precursor doesn't go on depositing with its residues, and no foreign solid is named. One is named only if it's favoured at the end of every dose (in unlimited growth, of the precursor's), among the elements and the incomplete set of compounds, nearly all binary, that were calculated. The face also has to hold over one atom a nm² of each of its foreign elements, even if only in whole ligands, so a solid may be favoured within a window too. Of several, the one that gains most for each of its atoms is named, though another may be more stable. All four functionals put every checked deposition from a halide, a carbonyl or RuO4 too far uphill, by about half of its enthalpy's mean size, so a lack of growth, or etching, may be false even where they agree.", "doubt": "As the precursor lands, a ligand already lets go of much of its hold on the metal, so its binding includes that, and its first barriers aren't those of the whole molecule. Whether a search finds such a form is partly chance, and can make similar precursors' binding differ by over 2 eV. The precursor's carbon has no sink in the model's main runs, so any that stays shuts the face, and limits the growth by assumption. A lack of deposition by the precursor alone, or a window's upper end, is therefore no sign that it's stable. In the other limit, if its carbon can also become graphite with no barrier, which may be too easy, the precursor alone first goes on depositing at 50 °C in rev-vdW-DF2. Only bare C atoms and chains become graphite, so any other fragments can jam the face, and delay that by over 100 K.", "rev-vdW-DF2": {"outcomes": {"50 to 300 °C": "unlimited growth", "325 to 650 °C": "unlimited growth, with solid C favoured"}, "°C": [100, 150, 200, 250, 300, 350, 400], "Cu in a cycle": [6.0, 45, 250, 1200, 4300, 12000, 21000], "Cu from the precursor alone, with no sink for its carbon": [5.0, 32, 250, 1200, 4300, 12000, 21000], "Cu from the precursor alone, if its residues can form solids, and its carbon graphite, with no barrier": [5.0, 32, 250, 1200, 4300, 12000, 21000], "still_changing_in_the_last_cycle": "75 °C", "C left in broken ligands by its first dose": [4.0, 13, 1.1, 0.5, 0.12, 0.018, 0.015]}, "r²SCAN+rVV10": {"outcomes": {"50 °C": "unlimited growth, with solid CuO favoured", "75 to 275 °C": "unlimited growth", "300 to 650 °C": "unlimited growth, with solid C favoured"}, "°C": [100, 150, 200, 250, 300, 350, 400], "Cu in a cycle": [5.2, 510, 5900, 30000, 110000, 210000, 200000], "Cu from the precursor alone, with no sink for its carbon": [5.7, 550, 5900, 31000, 110000, 210000, 200000], "Cu from the precursor alone, if its residues can form solids, and its carbon graphite, with no barrier": [5.7, 550, 5900, 31000, 110000, 210000, 200000], "C left in broken ligands by its first dose": [11, 10, 10, 10, 4.0, 2.3, 2.2]}, "optB88-vdW": {"outcomes": {"50 to 350 °C": "unlimited growth", "375 to 650 °C": "unlimited growth, with solid C favoured"}, "°C": [100, 150, 200, 250, 300, 350, 400], "Cu in a cycle": [13, 83, 440, 2200, 8400, 24000, 55000], "Cu from the precursor alone, with no sink for its carbon": [11, 61, 430, 2200, 8400, 24000, 55000], "Cu from the precursor alone, if its residues can form solids, and its carbon graphite, with no barrier": [11, 61, 430, 2200, 8400, 24000, 55000], "C left in broken ligands by its first dose": [2.7, 9.6, 1.2, 0.52, 0.43, 0.065, 0.022]}, "RPBE": {"outcomes": {"50 to 300 °C": "no growth of Cu", "325 to 625 °C": "no growth of Cu, with solid C favoured", "650 °C": "unlimited growth, with solid C favoured"}, "°C": [100, 150, 200, 250, 300, 350, 400], "Cu in a cycle": [0, 0, 0, 0, 0, 0, 0], "Cu from the precursor alone, with no sink for its carbon": [0, 0, 0, 0, 0, 0, 0], "Cu from the precursor alone, if its residues can form solids, and its carbon graphite, with no barrier": [0, 0, 0, 0, 0, 0, 0], "C left in broken ligands by its first dose": [0, 0, 0, 0, 0.013, 0.092, 0.44], "at_400_°C_where_the_cycles_give_no_growth": {"left_on_each_nm2": {"Cu(CH3CH(CH3)NC(CH3)NC(CH3)CH3)*": 0.61}, "most_limiting_step": "The face is still slowly filling with C and N, of which the doses remove less than they bring."}}, "rev-vdW-DF2, if every adsorbate crowds every other": {"50 °C": "no growth of Cu", "75 to 325 °C": "unlimited growth", "350 to 650 °C": "unlimited growth, with solid C favoured"}}, "one_simulated_cycle": {"about": "Cycle 100 of rev-vdW-DF2's simulation at 50 °C, on each nm². Only the largest amounts are given.", "doses": [{"dose": "[Cu(iPr-amd)]2", "gases_given_off_less_taken_up": {"[Cu(iPr-amd)]2(g)": -0.45, "CH3CH(CH3)NC(CH3)NC(CH3)CH3(g)": 0.42, "HiPr-amd(g)": 0.11, "H2O(g)": 0.11}, "left_after_its_purge": {"CH3CH(CH3)NC(CH3)NC(CH2)CH3*": 0.54, "O*": 0.48, "iPr-amd*": 0.41, "CH3CH(CH3)NC(CH3)NC(CH2)CH2*": 0.22, "Cu(CH3CH(CH3)NC(CH3)NC(CH3)CH3)*": 0.2}}, {"dose": "H2O", "gases_given_off_less_taken_up": {"HiPr-amd(g)": 0.33, "H2O(g)": -0.11, "CH3CH(CH3)NC(CH3)NC(CH3)CH3(g)": 0.025}, "left_after_its_purge": {"O*": 0.6, "CH3CH(CH3)NC(CH3)NC(CH2)CH3*": 0.57, "CH3CH(CH3)NC(CH3)NC(CH2)CH2*": 0.23, "Cu(CH3CH(CH3)NC(CH3)NC(CH3)CH3)*": 0.2}}]}, "simulated_window_up_to_400_°C": {"rev-vdW-DF2": "none", "r²SCAN+rVV10": "none", "optB88-vdW": "none", "RPBE": "none", "agreement": "No functional has one.", "rev-vdW-DF2, if every adsorbate crowds every other": "none"}}